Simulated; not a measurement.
{"formula": "CsPrS2", "space_group": "R-3m", "property": "large polarons", "method": {"name": "r²SCAN+rVV10, by Fröhlich's model and Feynman's solution of it, from the band masses, the Born charges and the vibrations at Γ, with the response to a field in r²SCAN", "program": "our DFT code", "known_error": "In our tests on six simple semiconductors and halides, the electrons' coupling lay within 20% of the value that follows from measurements in five (listed by Devreese, arXiv:cond-mat/0004497) and was half of it in CuCl (whose measured phonon we took from memory), and holes, edges of d or f bands and compounds of Pb, Bi or Po weren't tested; none of those tests used our PAW files with 4f in the core."}, "notes": ["With 4f held in the core, the band edges are those of the other electrons, and the real crystal may have a 4f level between them.", "Masses are in electron masses, at the polar phonons' energy from each band edge, and α is the Fröhlich coupling. The model leaves out short-range forces, which can trap a carrier whatever its α.", "Here k is in the reciprocal vectors of the cell that is given.", "The remaining notes are on the crystal's structure and ground state.", "Pr is calculated as trivalent, with its 4f electrons held in the core, so their moment and levels are left out. Its PAW file is pslibrary's, regenerated with an added f projector that was set by agreement with VASP.", "The gap in r²SCAN+rVV10 is usually too narrow, but the 4f levels that are left out, above all Pr's and Tb's, can really lie inside a wide gap, and make the real one narrower still."], "values": {"electron_frohlich_coupling": 2.03, "electron_polaron_binding_meV": 68, "electron_polaron_mass_m_e": 0.78, "hole_frohlich_coupling": 2.65, "hole_polaron_binding_meV": 88, "hole_polaron_mass_m_e": 1.7, "mean_longitudinal_polar_phonon_meV": 33}, "structure": {"cell": {"a": 4.242, "c": 24.194}, "sites": [["Cs", "3a", 0, 0, 0], ["Pr", "3b", 0, 0, 0.5], ["S", "6c", 0, 0, 0.23]], "relaxed_in": "r²SCAN+rVV10", "starting_structure": "a calculated one from the Materials Project"}, "ground_state": {"method": "r²SCAN+rVV10", "program": "our DFT code", "energy_above_hull_meV_per_atom": 0, "magnetic_order_without_4f_moments": "none"}, "notes_on_the_results": {"notes": ["ε∞ is 4.65 and ε₀ is 12.5, and 1/ε∞ − 1/ε₀, as a mean over directions, is 0.134. The longitudinal polar modes that screen most lie between 26 and 35 meV.", "Electrons, at the zone-boundary point k = (0, 0.5, 1): the conductivity mass is 0.50, and α uses ⟨√m⟩² = 0.55. Summed over the polar modes, α is 2.03, and with a mean phonon of 32 meV the length √(ħ/2mω) is 14.6 Å. The polaron is bound by 67.9 meV, and its mass is 0.78. With the band's anisotropy, the coupling is taken to add to the polaron's mass as α = 2.26 would in a round band. By direction and band, the masses run from about 0.32 to 1.4 or more, so one mass stands for them only roughly.", "Holes, at Γ: the conductivity mass is 0.87, and α uses ⟨√m⟩² = 0.92, over 2 bands. Summed over the polar modes, α is 2.65, and with a mean phonon of 32 meV the length √(ħ/2mω) is 11.4 Å. The polaron is bound by 88.3 meV, and its mass is 1.7. With the band's anisotropy, the coupling is taken to add to the polaron's mass as α = 3.06 would in a round band. The bands' mixing, which is left out, would make the polaron heavier. By direction and band, the masses run from about 0.29 to 2.9 or more, so one mass stands for them only roughly."]}, "run_times": {"this_property": ["Our DFT code, r²SCAN+rVV10 finite-difference Γ-point phonons with their ground state (4 atoms, 196 k-points): 1.8 min on 16 vCPUs (Intel Xeon).", "Our DFT code, r²SCAN DFPT permittivity and Born charges with their ground state (4 atoms, 196 k-points, 256-point k-mesh for the field's response in a reduced basis, 672-point k-mesh for the sum of the electric susceptibility): 2.2 min on 4 vCPUs (AMD EPYC).", "Our DFT code, r²SCAN+rVV10 single point with band energies, 2 runs (4 atoms, 81 k-points): 7 s (bands at 56 k-points) and 8 s (bands at 98 k-points) on 4 vCPUs (Intel Xeon).", "Together these used 39 vCPU-minutes."]}}